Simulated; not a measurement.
{"formula": "Ta3Ir4Zn", "space_group": "P4/mmm", "property": "Mössbauer parameters", "of": {"nucleus": "193Ir"}, "method": {"name": "r²SCAN", "program": "dft", "known_error": "These runs use's own PAW data, which differ from the ground state's."}, "notes": ["Spin–orbit coupling is left out, which can move the gradients at and beside Ta and Ir. In our tests it moved some heavy elements' by next to nothing, and Bi's in Bi₂Se₃ by over half."], "caution": "Some of these results are doubtful; see the notes after them.", "values": {"sites": {"Ir1": {"isomer_shift_mm_per_s": 0.9, "quadrupole_splitting_mm_per_s": -0.33, "Vzz_1e21_V_per_m2": -2.14, "asymmetry": 0, "Vzz_axis": "along c"}, "Ir2": {"isomer_shift_mm_per_s": 0.33, "quadrupole_splitting_mm_per_s": 1.18, "Vzz_1e21_V_per_m2": 7.63, "asymmetry": 0, "Vzz_axis": "along c"}}, "mean_isomer_shift_mm_per_s": 0.61}, "structure": {"cell": {"a": 2.901, "c": 14.571}, "sites": [["Ta", "1a", 0, 0, 0], ["Ta", "2g", 0, 0, 0.2619], ["Ir", "2h", 0.5, 0.5, 0.1298], ["Ir", "2h", 0.5, 0.5, 0.3849], ["Zn", "1b", 0, 0, 0.5]], "relaxed_in": "r²SCAN", "starting_structure": "a calculated one from the Alexandria database"}, "ground_state": {"method": "r²SCAN", "program": "dft", "energy_above_hull_meV_per_atom": 66, "magnetic_order": "none"}, "notes_on_the_results": {"notes": ["The parameters are for atoms at rest. Velocities are for the γ ray of 73 keV. The splitting has the sign of eQVzz, for the ground level's tabulated quadrupole moment Q of +751 mb (Stone, IAEA, INDC(NDS)-0833, 2021). A site's number counts its element's sites in the structure's order.", "At Ir1, a coarser mesh of k-points changes the quadrupole splitting by 0.05 mm/s.", "At Ir2, a coarser mesh of k-points changes the quadrupole splitting by 0.08 mm/s.", "By Löwdin's projections in the DFT code, Ir1's d orbitals hold 7.92 electrons, and dxy + dx²−y² − (dxz + dyz)/2 − dz² is −0.03, with z along the axis of Vzz; Ir2's d orbitals hold 8.13 electrons, and dxy + dx²−y² − (dxz + dyz)/2 − dz² is −0.03, with z along the axis of Vzz. These counts move charge from anions to cations, so they compare only between sites with like neighbours, and to about 0.03 electron. A positive imbalance makes Vzz more positive, but uneven p orbitals, which aren't counted, often outweigh it.", "The isomer shift is against Ir metal, from the density at the nucleus by a straight line that is fitted to the measured shifts of 7 sites. So few sites make the known error itself unsure, and five of them are complex ions, which we calculated in salts of our own choice."]}, "run_times": {"this_property": ["r²SCAN single point with electric field gradients (8 atoms, 3,136 k-points): 2.6 min on 4 vCPUs (Intel Xeon).", "r²SCAN single point with electric field gradients on a coarser k-mesh as a check (8 atoms, 1,452 k-points): 84 s on 4 vCPUs (Intel Xeon).", "r²SCAN single point (8 atoms, 864 k-points): 28 s on 4 vCPUs (AMD EPYC).", "Together these used 18 vCPU-minutes."]}}